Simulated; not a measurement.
{"formula": "Na2PbBr4", "space_group": "Cmmm", "property": "spin–orbit splittings at the band edges", "method": {"name": "r²SCAN with spin–orbit coupling", "program": "dft", "known_error": "In our tests on 11 semiconductors with no atom heavier than tellurium, r²SCAN's split-off energies were typically 5% under the measured ones (in Carrier and Wei, arXiv:cond-mat/0403409), while its gaps are usually too narrow, and its spin splittings have had only one test against measurement (Sakano et al., arXiv:1205.3005)."}, "notes": ["The bands, and so the gap, were made self-consistent with spin–orbit coupling, with no atom moved.", "The crystal has an inversion, which with time reversal keeps every level twofold, so no band's spins are split.", "The ground state's gap with the coupling is from another run, whose band edges were sought in another way.", "Coordinates of k are in the reciprocal axes of the conventional cell.", "The remaining notes are on the crystal's structure and ground state.", "Without spin–orbit coupling, the gap in r²SCAN+rVV10 of a halide of Tl or Pb is typically about 10% too narrow.", "With spin–orbit coupling a gap in r²SCAN+rVV10 is usually too narrow, so it needn't be nearer the real one than the gap without."], "structure": {"cell": {"a": 8.279, "b": 11.97, "c": 4.28}, "sites": [["Na", "4e", 0.25, 0.25, 0], ["Pb", "2c", 0.5, 0, 0.5], ["Br", "4g", 0.2423, 0, 0], ["Br", "4j", 0, 0.2482, 0.5]], "relaxed_in": "r²SCAN+rVV10", "starting_structure": "a calculated one, made by putting other elements into a structure from the Materials Project or the Crystallography Open Database and relaxing it with the learned potential PET-OMat"}, "values": {"r²SCAN_gap_without_the_coupling_eV": 3.65, "r²SCAN_gap_with_the_coupling_eV": 3.09, "valence_top_at": "zone-boundary point k = (0, 0, 0.5)", "conduction_bottom_at": "Γ", "valence_spin_splitting_meV": 0, "valence_spin_splitting_coefficient_α_eV_Å": 0, "conduction_spin_splitting_meV": 0, "conduction_spin_splitting_coefficient_α_eV_Å": 0}, "ground_state": {"method": "r²SCAN+rVV10", "program": "dft", "energy_above_hull_meV_per_atom": 25, "magnetic_order": "none"}, "notes_on_the_results": {"notes": ["Without the coupling, the conduction edge at the zone-boundary point k = (0.5, 0.5, 0) has three levels within 1.43 eV. With it, the second pair of levels there lies 1.48 eV higher than the first, and the third 2.24 eV higher. The closest fit to one threefold level has a split-off energy of 1.47 eV. That doesn't count as a value, since levels so far apart may be unrelated, and fit by chance.", "Without the coupling, the valence edge isn't a threefold level that lies clear of the other bands, so it gets no split-off energy."]}, "run_times": {"this_property": ["r²SCAN single point, 2 runs (7 atoms): 7 s (54 k-points) and 11 s (225 k-points) on 4 vCPUs (AMD EPYC).", "r²SCAN single point with band energies, 3 runs (7 atoms, 54 k-points): from 8 s (bands at 11 k-points) to 14 s (bands at 77 k-points) on 4 vCPUs (AMD EPYC), summing to 32 s.", "r²SCAN+SOC single point with band energies (7 atoms, 54 k-points, with a search for the band edges over many further k-points): 7 s on 16 vCPUs (AMD EPYC).", "Together these used 5.2 vCPU-minutes."]}}